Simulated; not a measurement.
{"series": "Responses to fields and strains: Fluorite oxides with 3 Mg on cation sites and 3 anion vacancies, in a cell of 32 formula units, stress-free", "what_changes": "the host", "about": "These values are gathered from the members' own records, and the series may have further members that aren't given here. A pair of members is compared in the methods that have both. The methods disagree on it if two put it in opposite orders, each by more than any stated margin, and it's otherwise too close to tell if one is within that margin. Signs are counted likewise. A percentage is null where the mean size is within the margin. Agreement between methods doesn't show that they're right.", "quantities": [{"quantity": "the polar phase's mean static permittivity", "methods_and_checks": ["DFT, for one domain at 0 K, from structures that the learned potential PET-MAD proposed. Each functional has its own relaxations. Against measurements, the static permittivity of stress-free cells in r²SCAN+rVV10 had errors of −31 to +145% (8 values) in HfO2 and its alloys and −11 to +27% (6 values) in ZrO2 and its alloys."], "members": [{"member": "Hf0.5Zr0.5O2", "note": "Its own record lists a doubt. In LDA the polar cell would deform if it were wholly free, so its permittivity is only that of a held cell.", "r²SCAN+rVV10": 24.9, "r²SCAN": 25.1, "PBEsol": 26.5, "HSE06": 24.6}, {"member": "HfO2", "r²SCAN+rVV10": 22.0, "r²SCAN": 22.2, "PBEsol": 23.5, "LDA": 24.9, "HSE06": 21.7}, {"member": "ZrO2", "note": "Its own record lists a doubt. Of two searches for the stress-free polar phase, before any neutral vacancy was added, the less distorted cell was kept, which lay 22% of the way to another phase or variant. The other, at 36%, was 7 meV per formula unit lower in r²SCAN+rVV10.", "r²SCAN+rVV10": 28.1, "r²SCAN": 27.8, "PBEsol": 28.5, "LDA": 32.4, "HSE06": 26.5}]}, {"quantity": "the polar phase's e33, in C/m²", "methods_and_checks": ["DFT, for one domain at 0 K, from structures that the learned potential PET-MAD proposed. Each functional has its own relaxations. Signs are for an axis along the polarisation, as counted from the fluorite structure. This quantity wasn't checked against measurements in HfO2 or ZrO2."], "members": [{"member": "Hf0.5Zr0.5O2", "note": "Its own record lists a doubt. In LDA the polar cell would deform if it were wholly free.", "r²SCAN": -0.73, "PBEsol": -0.84, "HSE06": -0.56}, {"member": "HfO2", "r²SCAN": -0.8, "PBEsol": -0.9, "LDA": -1.23, "HSE06": -0.71}, {"member": "ZrO2", "note": "Its own record lists a doubt. Of two searches for the stress-free polar phase, before any neutral vacancy was added, the less distorted cell was kept, which lay 22% of the way to another phase or variant. The other, at 36%, was 7 meV per formula unit lower in r²SCAN+rVV10.", "r²SCAN": -0.45, "PBEsol": -0.5, "LDA": -0.07, "HSE06": -0.47}]}, {"quantity": "the polar phase's d33 with its plane clamped, in pm/V", "methods_and_checks": ["DFT, for one domain at 0 K, from structures that the learned potential PET-MAD proposed. Each functional has its own relaxations. Signs are for an axis along the polarisation, as counted from the fluorite structure. This quantity wasn't checked against measurements in HfO2 or ZrO2."], "members": [{"member": "Hf0.5Zr0.5O2", "note": "Its own record lists a doubt. In LDA the polar cell would deform if it were wholly free.", "r²SCAN": -1.76, "PBEsol": -2.04, "HSE06": -1.16}, {"member": "HfO2", "note": "Its own record lists a doubt. The polar phase's softest strain has a modulus of 56 GPa in r²SCAN+rVV10, 58 GPa in r²SCAN, 52 GPa in PBEsol, 21 GPa in LDA and 56 GPa in HSE06, so the constants d that involve it are uncertain.", "r²SCAN": -1.96, "PBEsol": -2.3, "LDA": -2.98, "HSE06": -1.67}, {"member": "ZrO2", "note": "Its own record lists a doubt. Of two searches for the stress-free polar phase, before any neutral vacancy was added, the less distorted cell was kept, which lay 22% of the way to another phase or variant. The other, at 36%, was 7 meV per formula unit lower in r²SCAN+rVV10.", "r²SCAN": -1.09, "PBEsol": -1.22, "LDA": 0.52, "HSE06": -1.11}]}, {"quantity": "the tetragonal phase's mean static permittivity", "methods_and_checks": ["DFT, for one domain at 0 K, from structures that the learned potential PET-MAD proposed. Each functional has its own relaxations. Against measurements, the static permittivity of stress-free cells in r²SCAN+rVV10 had errors of −31 to +145% (8 values) in HfO2 and its alloys and −11 to +27% (6 values) in ZrO2 and its alloys."], "members": [{"member": "Hf0.5Zr0.5O2", "note": "In r²SCAN the tetragonal cell has distorted with the cell's own period, and only 77% of the Hf and Zr that could have eight bonds keep them. That can halve its permittivity. The other methods are in a less distorted form.", "r²SCAN+rVV10": 32.0, "r²SCAN": 35.8, "PBEsol": 34.6, "LDA": 31.7, "HSE06": 36.0}, {"member": "HfO2", "note": "In r²SCAN+rVV10 it's nearer to the cubic phase than to the tetragonal one. In every method the tetragonal cell has distorted with the cell's own period, and only 28 to 33% of the Hf and Zr that could have eight bonds keep them. That can halve its permittivity.", "r²SCAN+rVV10": 25.5, "r²SCAN": 28.0, "PBEsol": 27.3, "LDA": 25.6, "HSE06": 28.0}, {"member": "ZrO2", "note": "In HSE06 the tetragonal cell has distorted with the cell's own period, and only 72% of the Hf and Zr that could have eight bonds keep them. That can halve its permittivity. The other methods are in a less distorted form. The tetragonal phase's atoms moved further after its cell was relaxed, which leaves a stress of 0.4 GPa in r²SCAN.", "r²SCAN+rVV10": 37.1, "r²SCAN": 36.1, "PBEsol": 39.7, "LDA": 33.1, "HSE06": 34.3}], "agreement": {"margin": 0.3, "all methods": {"on_each_member's_sign": {"agree": 3, "disagree": 0}, "on_each_pair's_order": {"agree": 2, "disagree": 1}}, "r²SCAN against r²SCAN+rVV10": {"on_each_member's_sign": {"agree": 3, "disagree": 0}, "on_each_pair's_order": {"agree": 2, "disagree": 0, "too_close_to_tell": 1}, "mean_difference": 1.77, "mean_absolute_difference_as_percent_of_the_mean_size": 7.7, "mean_absolute_difference_in_changes_between_members_as_percent_of_their_mean_size": 41.4}, "PBEsol against r²SCAN+rVV10": {"on_each_member's_sign": {"agree": 3, "disagree": 0}, "on_each_pair's_order": {"agree": 3, "disagree": 0}, "mean_difference": 2.33, "mean_absolute_difference_as_percent_of_the_mean_size": 7.4, "mean_absolute_difference_in_changes_between_members_as_percent_of_their_mean_size": 6.9}, "LDA against r²SCAN+rVV10": {"on_each_member's_sign": {"agree": 3, "disagree": 0}, "on_each_pair's_order": {"agree": 3, "disagree": 0}, "mean_difference": -1.4, "mean_absolute_difference_as_percent_of_the_mean_size": 4.7, "mean_absolute_difference_in_changes_between_members_as_percent_of_their_mean_size": 35.3}, "HSE06 against r²SCAN+rVV10": {"on_each_member's_sign": {"agree": 3, "disagree": 0}, "on_each_pair's_order": {"agree": 2, "disagree": 1}, "mean_difference": 1.23, "mean_absolute_difference_as_percent_of_the_mean_size": 9.8, "mean_absolute_difference_in_changes_between_members_as_percent_of_their_mean_size": 58.6}}}, {"quantity": "the monoclinic phase's mean static permittivity", "methods_and_checks": ["DFT, for one domain at 0 K, from structures that the learned potential PET-MAD proposed. Each functional has its own relaxations. Against measurements, the static permittivity of stress-free cells in r²SCAN+rVV10 had errors of −31 to +145% (8 values) in HfO2 and its alloys and −11 to +27% (6 values) in ZrO2 and its alloys."], "members": [{"member": "Hf0.5Zr0.5O2", "r²SCAN+rVV10": 17.4, "r²SCAN": 17.7, "PBEsol": 18.2, "LDA": 17.3, "HSE06": 17.2}, {"member": "HfO2", "r²SCAN+rVV10": 16.2, "r²SCAN": 16.5, "PBEsol": 17.1, "LDA": 16.3, "HSE06": 16.0}, {"member": "ZrO2", "r²SCAN+rVV10": 18.5, "r²SCAN": 18.8, "PBEsol": 19.3, "LDA": 18.2, "HSE06": 18.1}], "agreement": {"margin": 0.2, "all methods": {"on_each_member's_sign": {"agree": 3, "disagree": 0}, "on_each_pair's_order": {"agree": 3, "disagree": 0}}, "r²SCAN against r²SCAN+rVV10": {"on_each_member's_sign": {"agree": 3, "disagree": 0}, "on_each_pair's_order": {"agree": 3, "disagree": 0}, "mean_difference": 0.3, "mean_absolute_difference_as_percent_of_the_mean_size": 1.7, "mean_absolute_difference_in_changes_between_members_as_percent_of_their_mean_size": 0.0}, "PBEsol against r²SCAN+rVV10": {"on_each_member's_sign": {"agree": 3, "disagree": 0}, "on_each_pair's_order": {"agree": 3, "disagree": 0}, "mean_difference": 0.833, "mean_absolute_difference_as_percent_of_the_mean_size": 4.8, "mean_absolute_difference_in_changes_between_members_as_percent_of_their_mean_size": 4.3}, "LDA against r²SCAN+rVV10": {"on_each_member's_sign": {"agree": 3, "disagree": 0}, "on_each_pair's_order": {"agree": 3, "disagree": 0}, "mean_difference": -0.1, "mean_absolute_difference_as_percent_of_the_mean_size": 1.0, "mean_absolute_difference_in_changes_between_members_as_percent_of_their_mean_size": 17.4}, "HSE06 against r²SCAN+rVV10": {"on_each_member's_sign": {"agree": 3, "disagree": 0}, "on_each_pair's_order": {"agree": 3, "disagree": 0}, "mean_difference": -0.267, "mean_absolute_difference_as_percent_of_the_mean_size": 1.5, "mean_absolute_difference_in_changes_between_members_as_percent_of_their_mean_size": 8.7}}}]}